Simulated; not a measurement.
{"formula": "Rb6Au2O", "space_group": "P2_1/c", "property": "magnetic ground state among collinear orders", "method": {"name": "r²SCAN", "program": "dft", "known_error": "On metals with no moment on V to Ni or in an f shell in our tests, it told rightly whether a magnet has a net moment or is an antiferromagnet in 4 of 7, gave moments to 7 of 18 that have no magnetic order, and made weak magnets' moments several times too large. Its competing phases and elements may have used any of our builds. Put on one zero, their energies agreed within 0.13 meV per atom in nine of ten, but about one magnetic run in fifty ended in another state."}, "notes": ["The values with spin–orbit coupling rest on a further run, with no atom moved and the spins started along c. All the others leave it out."], "caution": "Some of these results are doubtful; see the notes after them.", "structure": {"cell": {"a": 7.877, "b": 8.805, "c": 13.446, "beta": 124.36}, "sites": [["Rb", "4e", 0.1353, 0.029, 0.2347], ["Rb", "4e", 0.2014, 0.7219, 0.0517], ["Rb", "4e", 0.3363, 0.1556, 0.0478], ["Au", "4e", 0.2885, 0.0949, 0.7497], ["O", "2a", 0, 0, 0]], "relaxed_in": "r²SCAN", "starting_structure": "a calculated one from the Alexandria database"}, "values": {"magnetic_order": "ferromagnetic", "kind_of_order_is_decided_in_this_method": false, "net_moment_μB_per_formula_unit": 0.38, "magnetisation_T": 0.011, "spin_polarisation_at_fermi_level_percent": -12, "with_spin_orbit": {"net_spin_moment_μB_per_formula_unit": 0.48}, "without_it_on_the_same_k_points": {"net_spin_moment_μB_per_formula_unit": 0.5}, "list_of_orders": [{"order": "parallel spins", "energy_meV_per_magnetic_atom": 0}, {"order": "no moments", "energy_meV_per_magnetic_atom": 4.7}]}, "ground_state": {"method": "r²SCAN", "program": "dft", "energy_above_hull_meV_per_atom": 19}, "notes_on_the_results": {"notes": ["By their coarse meshes of k-points, the list's energies can be several meV off.", "The polarisation is averaged over about 0.1 eV, and is negative since it favours the minority spin.", "The magnetic order is undecided, since no order with opposed spins was tried. The values are for parallel spins. The moment lies between the atoms. DFT often gives a metal weak moments that the real one lacks, so this one's may not be real.", "This is the lowest state found from two collinear starts. The list's distances and energies, per Au, are from rougher runs with fewer k-points, on the structure relaxed from parallel spins. With the two compared states relaxed and with the full k-points, the best other state lies 3.4 meV per Au higher. Most of the moment lies outside the spheres of the atoms that count as magnetic, so these energies aren't couplings between those atoms' spins.", "Its states at the Fermi level have no value with spin–orbit coupling, since the ground state and the further runs with it and without it don't all have the same net moment, which may or may not be the coupling's doing."]}}